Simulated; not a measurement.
{"formula": "RuCuP", "space_group": "Pmn2_1", "property": "band gap", "method": {"name": "HSE06, without phonons or spin–orbit coupling", "program": "dft", "known_error": "In our tests HSE06 closed several narrow gaps, of up to 0.3 eV, and an optical one of 0.75 eV. A zero can also be false where the real crystal has a lower symmetry."}, "structure": {"cell": {"a": 3.689, "b": 5.347, "c": 4.248}, "sites": [["Ru", "2a", 0, 0.0402, 0], ["Cu", "2a", 0, 0.5932, 0.266], ["P", "2a", 0, 0.2203, 0.4908]], "relaxed_in": "r²SCAN", "starting_structure": "a calculated one from the Alexandria database"}, "values": {"band_gap_eV": 0.0}, "ground_state": {"method": "r²SCAN", "program": "dft", "energy_above_hull_meV_per_atom": 44, "band_gap_eV": 0.0, "magnetic_order": "none"}, "run_times": {"this_property": ["HSE06 single point with band energies (6 atoms, 216 k-points, bands at 8 k-points): 25 s on 16 vCPUs (AMD EPYC)."]}}